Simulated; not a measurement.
{"guest": "O", "face": "Ru(10-15)", "about": "O on the face and between the atoms under it. That bears on whether it gathers at the face of a growing film of Ru, or is buried in it. The face was cut from the crystal with a = 2.71, c = 4.28 Å. It has narrow (0001) terraces, between steps of both close-packed sorts.", "coverage": "5 O atoms in the cell, or 4.9 on each nm². One goes under the face while the others stay on their sites.", "method": "Plane-wave PAW DFT in VASP 6.6.1, with its usual datasets at 450 eV. rev-vdW-DF2 made the structures, from the proposals of the learned potential PET-MAD. RPBE, BEEF-vdW and r²SCAN+rVV10 are single points on those, with all lengths scaled to each one's own lattice. The face is an ideal one, in a small cell with no other defect, and energies are electronic unless they say otherwise. The slab is Ru78, 9.6 Å thick with its lowest 21 atoms held, in a cell of 1.01 nm² by 23.3 Å. Its k-mesh is 2×3 shifted for structures and 3×4 shifted for energies, which are extrapolated from a Gaussian smearing of 0.2 eV, and have a dipole correction. The slab's runs have no spin, and each state was tested for a magnet from one start in rev-vdW-DF2. Against rev-vdW-DF2's, lengths are +0.9% in RPBE, +0.8% in BEEF-vdW, -0.3% in r²SCAN+rVV10. A depth is measured from the surface that a ball of radius 4 Å traces as it rolls over the film's nuclei. An atom is on the face where that is negative, shallow down to 2.15 Å, and deep from there to 4.3 Å.", "search": "PET-MAD relaxed 64 layers on the lone atom's sites, and DFT 3 of them. The layer is the lowest whose atoms all stay apart and on the face. It was then lowered by 1 move of a single atom to a better site on the face. The atom that goes under is PET-MAD's most weakly bound, among those whose removal moves no other by over 0.9 Å, if there are any. PET-MAD relaxed 480 starts of that atom, on the face and under it, and found 132 minima that leave the other atoms on their sites. DFT relaxed the lowest few of each zone, and also started in up to three shallow holes where PET-MAD has no minimum. A zone's state is the lowest that ended there. Any structure in which whole planes of the film had slid was set aside, even if lower, since these values are for the unfaulted film. PET-MAD then tried 96 bands between near minima, and 48 pushes of the atom. A top is the highest saddle that DFT converged on the lowest route that was found between two states, and was followed down on both sides. A route may begin at any site on the face whose depth is less than −0.8 Å, since moves along the face are taken to be easier. A lower state or route may exist, and a hop this near the face needn't have the bulk's barrier. Last, as a test, each buried state with a film atom over 0.6 Å off its clean site was shaken at random, by about 0.08 Å an atom, and relaxed again. One such shake can miss an unstable state.", "known_errors": ["Our check against measurements, mostly quoted ones, had only lone atoms in pure metals, with no halogen and only two on a lattice site. It added the interstitials' zero-point energies. For the deepest H's energy against the enthalpy of solution in the bulk, in 14 cases (H), rev-vdW-DF2 was off by a mean 0.11 eV (24% of their mean size), and by 21% in the changes between them, which met our mark. The first figure is 42% in RPBE, 52% in BEEF-vdW and 23% in r²SCAN+rVV10. For the face's state against the deepest, beside the enthalpy of segregation, in 15 cases (C, S, Si and H), rev-vdW-DF2 was off by a mean 0.29 eV (23% of their mean size), and by 56% in the changes between them, which missed our mark. The first figure is 25% in RPBE, 25% in BEEF-vdW and 30% in r²SCAN+rVV10. Those on a lattice site were off by 0.70 eV (50%) and 0.75 eV (79%), against measurements that we had marked beforehand as weak.", "For the barriers against measured ones, most of which are of diffusion in the bulk and were set beside the inner hop's, in 15 cases (C, H, N and O), rev-vdW-DF2 was off by a mean 0.24 eV (18% of their mean size), and by 34% in the changes between them, which missed our mark. The first figure is 17% in RPBE, 19% in BEEF-vdW and 19% in r²SCAN+rVV10.", "In random samples, the differences between a case's states and tops moved by a mean 0.01 eV (1% of their mean size) and at most 0.10 eV, in 174 cases, with two more k-points each way in rev-vdW-DF2. Lone atoms' formation energies then moved by a mean 0.01 eV (1% of their mean size) and at most 0.14 eV, in 171 cases. The Bader charges' grid wasn't tested.", "Our DFT code, a second code with its own datasets, differed on the energies between states and tops by a mean 0.02 eV (1% of their mean size) and at most 0.14 eV, in 122 cases, and in r²SCAN+rVV10 by a mean 0.02 eV (1% of their mean size) and at most 0.15 eV, in 122 cases. It didn't repeat the formation energies.", "On lattice sites, a larger slab moved those differences in rev-vdW-DF2 by a mean 0.11 eV (13% of their mean size) and at most 0.53 eV, in 18 cases, and the formation energies by a mean 0.09 eV (5% of their mean size) and at most 0.59 eV, in 20 cases.", "Between the atoms, a larger slab moved those differences in rev-vdW-DF2 by a mean 0.08 eV (4% of their mean size) and at most 0.37 eV, in 9 cases, and the formation energies by a mean 0.05 eV (4% of their mean size) and at most 0.20 eV, in 9 cases.", "With three times the starts, on the same potential, 1 of 119 states and 1 of 15 tops were new or over 0.05 eV lower."], "states": {"on the face": {"mean_formation_energy_eV": {"from": "H2O less H2, in the gas", "rev-vdW-DF2": -0.6, "RPBE": -0.21, "BEEF-vdW": -0.38, "r²SCAN+rVV10": -0.62, "range": "0.41 eV, 91% of their mean size", "signs": "agree"}, "in_rev-vdW-DF2": {"depth_Å": -1.51, "height_over_the_clean_face's_outermost_atoms_Å": 0.78, "nearest_neighbours_Å": {"Ru": [1.99, 1.99, 2.0]}, "nearest_other_guest_Å": 2.71, "bader_charge_e": -0.8, "largest_move_of_a_film_atom_Å": 0.14, "strain_energy_of_the_film_without_its_guests_on_the_structures_mesh_eV": 0.68, "wavenumbers_cm-1": "372 458 510", "it_and_its_neighbours_Å": "O 0.00 0.00 0.78; Ru -1.29 1.22 -0.11; Ru -1.00 -1.47 -0.11; Ru 1.15 0.13 -0.85; O 4.42 1.69 1.34; O -0.29 2.70 0.77; O 0.29 -2.69 0.78; O 4.97 -3.40 1.34"}}, "shallow": {"energy_over_that_on_the_face_eV": {"rev-vdW-DF2": 2.12, "RPBE": 2.12, "BEEF-vdW": 1.98, "r²SCAN+rVV10": 2.14, "range": "0.16 eV, 8% of their mean size", "signs": "agree"}, "in_rev-vdW-DF2": {"depth_Å": 0.26, "height_over_the_clean_face's_outermost_atoms_Å": -0.71, "nearest_neighbours_Å": {"Ru": [1.98, 1.99, 2.0, 2.1]}, "nearest_other_guest_Å": 2.67, "bader_charge_e": -0.9, "largest_move_of_a_film_atom_Å": 1.1, "strain_energy_of_the_film_without_its_guests_on_the_structures_mesh_eV": 2.86, "wavenumbers_cm-1": "313 492 598", "it_and_its_neighbours_Å": "O 0.00 0.00 -0.71; Ru 1.11 0.34 0.89; Ru -1.23 1.31 -1.57; Ru -0.91 -1.54 -1.60; Ru 1.23 0.13 -2.41; O 0.74 -1.46 1.40; O -4.32 -0.55 0.81; O -4.63 2.32 0.79; O 0.97 2.02 1.69"}}, "deep": {"energy_over_that_on_the_face_eV": {"rev-vdW-DF2": 3.79, "RPBE": 3.79, "BEEF-vdW": 3.7, "r²SCAN+rVV10": 3.89, "range": "0.19 eV, 5% of their mean size", "signs": "agree"}, "in_rev-vdW-DF2": {"depth_Å": 3.53, "height_over_the_clean_face's_outermost_atoms_Å": -4.43, "nearest_neighbours_Å": {"Ru": [1.9, 1.91, 1.92, 1.92]}, "nearest_other_guest_Å": 5.59, "bader_charge_e": -0.92, "largest_move_of_a_film_atom_Å": 0.47, "strain_energy_of_the_film_without_its_guests_on_the_structures_mesh_eV": 2.67, "wavenumbers_cm-1": "598 613 719", "it_and_its_neighbours_Å": "O 0.00 0.00 -4.43; Ru 0.62 0.06 -2.64; Ru 1.38 0.15 -5.74; Ru -1.25 1.38 -4.91; Ru -0.92 -1.62 -4.91; O 4.33 -2.42 1.41; O -0.52 -1.52 0.92; O -0.84 1.36 0.93; O 4.08 0.58 1.42"}}}, "barriers": {"rates": "By transition-state theory for one atom, at kT/h over the highest in free energy of the top and the two states, with no tunnelling or count of equivalent paths. Only that atom vibrates, harmonically and as in rev-vdW-DF2, with modes under 50 cm⁻¹ raised to that. At a top it has the two modes across its own motion.", "°C": [200, 300, 400], "from the face to the shallow state": {"route": "PET-MAD's route has 1 saddle.", "inward": {"barrier_eV": {"rev-vdW-DF2": 2.19, "RPBE": 2.16, "BEEF-vdW": 2.04, "r²SCAN+rVV10": 2.23, "range": "0.19 eV, 9% of their mean size"}, "rev-vdW-DF2_zero_point_change_to_the_top_eV": -0.01, "rev-vdW-DF2_prefactor_at_300_°C_per_s": "6.5e+12", "log10_rate_constant_per_s": {"rev-vdW-DF2": [-10.4, -6.4, -3.5], "RPBE": [-10.1, -6.1, -3.2], "BEEF-vdW": [-8.8, -5.0, -2.3], "r²SCAN+rVV10": [-10.8, -6.7, -3.7], "range": [2.0, 1.7, 1.4]}}, "outward": {"barrier_eV": {"rev-vdW-DF2": 0.08, "RPBE": 0.04, "BEEF-vdW": 0.06, "r²SCAN+rVV10": 0.09, "range": "0.05 eV, of values near zero"}, "rev-vdW-DF2_zero_point_change_to_the_top_eV": -0.02, "rev-vdW-DF2_prefactor_at_300_°C_per_s": "6.5e+12", "log10_rate_constant_per_s": {"rev-vdW-DF2": [12.2, 12.3, 12.4], "RPBE": [12.5, 12.6, 12.7], "BEEF-vdW": [12.4, 12.5, 12.5], "r²SCAN+rVV10": [12.1, 12.2, 12.3], "range": [0.4, 0.4, 0.4]}}, "top_in_rev-vdW-DF2": {"depth_Å": -0.07, "height_over_the_clean_face's_outermost_atoms_Å": -0.48, "nearest_neighbours_Å": {"Ru": [1.95, 1.97, 1.98]}, "nearest_other_guest_Å": 2.65, "bader_charge_e": -0.89, "largest_move_of_a_film_atom_Å": 1.07, "strain_energy_of_the_film_without_its_guests_on_the_structures_mesh_eV": 2.72, "wavenumbers_cm-1": "486 614", "it_and_its_neighbours_Å": "O 0.00 0.00 -0.48; Ru 1.41 -0.01 0.86; Ru -0.65 -1.52 -1.56; Ru -0.98 1.33 -1.56; O 1.70 -1.69 1.64; O -4.07 -0.54 0.81; O -4.38 2.34 0.81; O 0.70 1.68 1.44"}, "minima_on_its_two_sides_in_rev-vdW-DF2": {"outer": {"is": "on the face", "depth_Å": -0.89, "eV_against_the_top_on_the_structures_mesh": -0.93}, "inner": {"is": "shallow", "depth_Å": 0.25, "eV_against_the_top_on_the_structures_mesh": -0.08}}}, "from the shallow state to the deep state": "Unknown, which doesn't show that it's high. The search with the potential found no route."}, "run_times": ["rev-vdW-DF2 single points on a crystal at several volumes in VASP (2 atoms): 370 s on 16 vCPUs (AMD EPYC).", "RPBE single points on a crystal at several volumes in VASP (2 atoms): 45 s on 16 vCPUs (AMD EPYC).", "BEEF-vdW single points on a crystal at several volumes in VASP (2 atoms): 384 s on 16 vCPUs (AMD EPYC).", "r²SCAN+rVV10 single points on a crystal at several volumes in VASP (2 atoms): 132 s on 16 vCPUs (AMD EPYC).", "a search with the learned potential PET-MAD, 10 runs (78 to 83 atoms): 18 to 3,759 s each on 16 vCPUs (AMD EPYC, Intel Xeon).", "rev-vdW-DF2 relaxation of a slab in VASP, with the learned potential PET-MAD choosing the steps, 20 runs (78 to 83 atoms): 1,604 to 3,520 s each on 16 vCPUs (AMD EPYC, Intel Xeon).", "rev-vdW-DF2 single point on a slab in VASP, with Bader's charges by critic2, 8 runs (78 to 83 atoms): 1,188 to 2,599 s each on 16 vCPUs (AMD EPYC, Intel Xeon).", "RPBE, BEEF-vdW and r²SCAN+rVV10 single points on a slab in VASP, 5 runs (78 to 83 atoms): 7,477 to 13,500 s each on 16 vCPUs (AMD EPYC, Intel Xeon).", "rev-vdW-DF2 test for spin in VASP (78 atoms): 2,540 s on 16 vCPUs (AMD EPYC).", "rev-vdW-DF2 test for spin, force constants of a guest, and single point without it in VASP, 4 runs (83 atoms): 7,965 to 12,585 s each on 16 vCPUs (AMD EPYC, Intel Xeon).", "rev-vdW-DF2 search for a saddle in VASP, with the learned potential PET-MAD choosing the steps (83 atoms): 9,089 s on 16 vCPUs (AMD EPYC).", "rev-vdW-DF2 relaxations from a saddle's two sides in VASP, with the learned potential PET-MAD choosing the steps (83 atoms): 6,940 s on 16 vCPUs (AMD EPYC).", "rev-vdW-DF2 band between two minima in VASP, with the learned potential PET-MAD choosing the steps (83 atoms): 14,138 s on 32 vCPUs (Intel Xeon).", "rev-vdW-DF2 relaxation of a molecule, and its single points in four functionals, in VASP, 2 runs (2 to 3 atoms): 132 to 209 s each on 16 vCPUs (AMD EPYC)."]}